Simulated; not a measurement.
{"formula": "Sc3MgN", "space_group": "C2/m", "property": "electric field gradients and quadrupole couplings", "method": {"name": "r²SCAN", "program": "dft", "known_error": "In our tests on 74 crystals, none a known magnet or with a U, 83 quadrupole couplings lay typically 10% from the measured ones, but small ones can be far off, and in four salts with nearly degenerate d orbitals Fe's Mössbauer splittings were mostly 1.6 to 3 times too large."}, "notes": ["The gradients are for atoms at rest. Vzz is the tensor's principal value of largest size. A coupling is the size of eQVzz/h, for the isotope's tabulated quadrupole moment Q (Stone, IAEA, INDC(NDS)-0833, 2021). A site's number counts its element's sites in the structure's order.", "The gradients are those of the magnetic state, whose order, uneven filling of the orbitals or slight distortion can give a site a gradient or an asymmetry that the structure's symmetry forbids. Where it makes a site's atoms differ, the largest is given. An NQR line leaves out the hyperfine field of that order, which would split it."], "caution": "Some of these results are doubtful; see the notes after them.", "values": {"sites": {"Sc1": {"Vzz_1e21_V_per_m2": -0.89, "asymmetry": 0.07, "Vzz_axis": "at 80° to its shortest bond (to Mg)", "isotope": "45Sc", "quadrupole_coupling_size_MHz": 4.71, "highest_NQR_line_MHz": 1.01}, "Sc2": {"Vzz_1e21_V_per_m2": 0.64, "asymmetry": 0.22, "Vzz_axis": "at 76° to its shortest bond (to N)", "isotope": "45Sc", "quadrupole_coupling_size_MHz": 3.39, "highest_NQR_line_MHz": 0.722}, "Sc3": {"Vzz_1e21_V_per_m2": -1.22, "asymmetry": 0.46, "Vzz_axis": "at 38° to its shortest bond (to N)", "isotope": "45Sc", "quadrupole_coupling_size_MHz": 6.48, "highest_NQR_line_MHz": 1.36}, "Mg": {"Vzz_1e21_V_per_m2": 0.58, "asymmetry": 0.81, "isotope": "25Mg", "quadrupole_coupling_size_MHz": 2.78, "highest_NQR_line_MHz": 0.758}, "N": {"Vzz_1e21_V_per_m2": 0.8, "asymmetry": 0.23, "isotope": "14N", "quadrupole_coupling_size_MHz": 0.396, "highest_NQR_line_MHz": 0.32}}}, "structure": {"cell": {"a": 21.232, "b": 3.231, "c": 5.552, "beta": 93.24}, "sites": [["Sc", "4i", 0.061, 0, 0.1856], ["Sc", "4i", 0.1918, 0, 0.5677], ["Sc", "4i", 0.3066, 0, 0.9263], ["Mg", "4i", 0.4353, 0, 0.3065], ["N", "4i", 0.2518, 0, 0.2532]], "relaxed_in": "r²SCAN", "starting_structure": "a calculated one from the Alexandria database"}, "ground_state": {"method": "r²SCAN", "program": "dft", "energy_above_hull_meV_per_atom": 63, "magnetic_order": "antiferromagnetic"}, "notes_on_the_results": {"notes": ["At Mg and N, a coarser mesh of k-points may change the gradient by up to a quarter, or by 0.04 × 10²¹ V/m² where it is small.", "Where the asymmetry is near 1, Vzz's sign and axis say little.", "The remaining notes are on the crystal's structure and ground state.", "Started from a learned potential's guess instead, DFT relaxes the crystal into another form, with space group C2/m and 19.01 Å³ per atom, which is 3 meV per atom lower.", "The crystal lies 63 meV per atom above another structure of this formula, one from Alexandria in space group Pm-3m.", "Only some starts reach its moments, and DFT often gives such a metal moments that the real one lacks, so this one's may not be real."]}, "run_times": {"this_property": ["r²SCAN single point with electric field gradients, 2 runs (20 atoms, spin-polarised): 2.4 min (256 k-points) and 4.2 min (540 k-points) on 16 vCPUs (AMD EPYC)."]}}